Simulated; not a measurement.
{"formula": "SrCoF4", "space_group": "Ama2", "property": "band gap", "method": {"name": "HSE06, without phonons or spin–orbit coupling", "program": "dft", "known_error": "In our tests on 44 magnetic insulators of 3d metals, HSE06 missed the measured gap, mostly an edge of absorption, by 0.7 eV on average, and was usually too wide."}, "notes": ["Whether the gap is direct is judged in the zone of the magnetic cell, which is twice as large as the crystal's primitive cell and folds its bands.", "Excitations within a partly filled d shell can absorb light far below this gap.", "The remaining notes are on the crystal's structure and ground state.", "r²SCAN+U can choose the wrong magnetic order, or give one to a crystal that really has none.", "With a U, an order of the d orbitals can distort a crystal far more than it really does."], "caution": "The crystal's structure or ground state is in some doubt; see the notes after the results.", "values": {"band_gap_eV": 4.98, "gap_type": "indirect", "least_direct_gap_eV": 5.03, "sizes_of_the_largest_moments_within_atomic_spheres_μB": {"Co": 2.61}}, "structure": {"cell": {"a": 5.553, "b": 14.945, "c": 4.109}, "sites": [["Sr", "4b", 0.25, 0.1683, 0], ["Co", "4b", 0.25, 0.4072, 0.0091], ["F", "4a", 0, 0, 0.5327], ["F", "4b", 0.25, 0.3926, 0.5112], ["F", "8c", 0.0064, 0.1899, 0.5018]], "relaxed_in": "r²SCAN+U (U = 2.3 eV on Co)", "starting_structure": "a calculated one from the Alexandria database"}, "ground_state": {"method": "r²SCAN+U", "program": "dft", "energy_above_hull_meV_per_atom": 70, "band_gap_eV": 3.91, "magnetic_order": "antiferromagnetic"}, "notes_on_the_results": {"notes": ["The remaining notes are on the crystal's structure and ground state.", "The crystal's relaxation began in space group Cmcm with 12 atoms in the primitive cell, and didn't keep that symmetry.", "Another structure of this formula, one built by analogy with a form of BaCoF₄, in space group Cmc2_1, lies 42 meV per atom below the crystal."]}, "run_times": {"this_property": ["HSE06 single point with band energies (24 atoms, 18 k-points, bands at 9 k-points, spin-polarised): 1.7 min on 16 vCPUs (AMD EPYC)."]}}